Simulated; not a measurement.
{"formula": "Ru2MnAl", "space_group": "P4/mmm", "property": "Bader charges", "method": {"name": "r²SCAN, with Bader's analysis of the density", "program": "our DFT code", "known_error": "In our tests on over 100 crystals, our DFT code's and VASP's mean charges of an element differed by 0.01 e in the median, and by about 0.3 e at most, in perchlorates, where our DFT code's match a calculation with all the electrons."}, "notes": ["A Bader charge is not an oxidation state: in a salt it's usually smaller, and in an alloy it also counts how the atoms share the space.", "Our own script averages the atoms' charges, and gives any maximum of the density on a bond between two like atoms of a non-metal or metalloid to those atoms.", "Electrons between the atoms, as in an electride, count as an atom's unless the density has a maximum there.", "The remaining notes are on the crystal's structure and ground state.", "r²SCAN can give a metal moments that are too large, or that the real one lacks, and can choose the wrong order."], "structure": {"cell": {"a": 4.222, "c": 2.973}, "sites": [["Ru", "2e", 0, 0.5, 0.5], ["Mn", "1a", 0, 0, 0], ["Al", "1c", 0.5, 0.5, 0]], "relaxed_in": "r²SCAN", "starting_structure": "a calculated one from the Open Quantum Materials Database"}, "values": {"mean_charges_e": {"Ru": -1.37, "Mn": 0.71, "Al": 2.03}, "mean_basin_volumes_Å3": {"Ru": 19.0, "Mn": 9.9, "Al": 5.0}}, "ground_state": {"method": "r²SCAN", "program": "our DFT code", "energy_above_hull_meV_per_atom": 24, "magnetic_order": "antiferromagnetic"}, "notes_on_the_results": {"notes": ["The remaining notes are on the crystal's structure and ground state.", "The crystal lies 24 meV per atom above another structure of this formula, one from the Materials Project in space group Fm-3m."]}, "run_times": {"this_property": ["Our DFT code, r²SCAN single point with Bader charges (8 atoms, 2,048 k-points, spin-polarised): 37 s on 16 vCPUs (Intel Xeon)."]}}